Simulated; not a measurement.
{"formula": "BaPd2As2", "space_group": "P4/mmm", "property": "phonon spectrum", "method": {"name": "harmonic phonons by finite displacements in r²SCAN", "program": "The DFT code for the forces and phonopy 4.13 for the interpolation, with our own scripts for the force constants and sums", "known_error": "In our tests on crystals that r²SCAN makes metals without moments, the entropy at 298 K was typically 2% from the measured one and at worst 13% too low (13 crystals), the highest optical frequency at Γ, without any longitudinal shift, typically 4% and at worst 14% (14), and the zone's boundary wasn't tested."}, "notes": ["The force constants are from frozen waves at 8 distinct wavevectors, on a superlattice that is at least 11 Å across.", "The electrons are smeared by 0.15 eV, which weakens any anomaly that comes from the Fermi surface.", "The sums over the modes are given whether or not the crystal survives to each temperature, and leave out anharmonicity, thermal expansion and the electrons' part.", "The k-points can move a metal's low modes far: in our tests a denser mesh raised one by half in one metal, and made a large imaginary one real in another.", "An instability that the Fermi surface causes between the calculated wavevectors could be missed, as could a weak one to a uniform strain.", "The Debye temperature is that of a Debye spectrum with the same mean frequency, and can lie far from the usual one, which rests on the sound waves.", "The dispersion's lines are in the reciprocal axes of the conventional cell, and run from Γ up to the wave that doubles the primitive cell. A point with * is interpolated, which is least sure for the lowest branches, and can make a real mode imaginary."], "structure": {"cell": {"a": 4.376, "c": 5.822}, "sites": [["Ba", "1a", 0, 0, 0], ["Pd", "2e", 0, 0.5, 0.5], ["As", "2h", 0.5, 0.5, 0.2729]], "relaxed_in": "r²SCAN", "starting_structure": "a calculated one from the Materials Project"}, "values": {"has_imaginary_modes": false, "highest_frequency_cm-1": 231, "optical_frequencies_at_gamma_cm-1": [74, 74, 80, 86, 87, 87, 127, 153, 153, 204, 216, 216], "frequencies_at_zone_boundary_cm-1": {"M": [31, 31, 69, 73, 83, 86, 86, 111, 132, 145, 162, 162, 165, 165, 220], "X": [42, 58, 64, 66, 67, 73, 79, 96, 129, 131, 149, 164, 166, 207, 212], "Z": [44, 44, 61, 67, 67, 70, 70, 82, 100, 153, 157, 157, 212, 220, 220], "R": [49, 49, 56, 58, 67, 75, 76, 102, 133, 150, 155, 164, 166, 218, 218], "A": [49, 49, 57, 68, 85, 85, 92, 123, 144, 150, 162, 162, 163, 163, 218]}, "dispersion_cm-1": {"(ζ, 0, 0)": {"ζ = 0": [0, 0, 0, 74, 74, 80, 86, 87, 87, 127, 153, 153, 204, 216, 216], "ζ = 1/8*": [15, 18, 39, 74, 75, 78, 85, 86, 90, 127, 152, 154, 201, 216, 217], "ζ = 1/4*": [31, 34, 62, 72, 74, 81, 84, 84, 99, 127, 150, 158, 190, 215, 215], "ζ = 3/8*": [42, 48, 64, 66, 71, 77, 80, 94, 117, 130, 149, 163, 174, 210, 213], "ζ = 1/2": [42, 58, 64, 66, 67, 73, 79, 96, 129, 131, 149, 164, 166, 207, 212]}, "(ζ, ζ, 0)": {"ζ = 0": [0, 0, 0, 74, 74, 80, 86, 87, 87, 127, 153, 153, 204, 216, 216], "ζ = 1/8*": [21, 34, 48, 74, 76, 78, 83, 87, 92, 126, 152, 154, 199, 212, 219], "ζ = 1/4": [36, 56, 70, 70, 73, 77, 86, 99, 106, 126, 153, 157, 185, 200, 222], "ζ = 3/8*": [35, 47, 66, 71, 80, 83, 85, 115, 128, 130, 159, 160, 169, 182, 221], "ζ = 1/2": [31, 31, 69, 73, 83, 86, 86, 111, 132, 145, 162, 162, 165, 165, 220]}, "(0, 0, ζ)": {"ζ = 0": [0, 0, 0, 74, 74, 80, 86, 87, 87, 127, 153, 153, 204, 216, 216], "ζ = 1/8*": [14, 14, 22, 73, 73, 81, 84, 84, 88, 131, 154, 154, 205, 217, 217], "ζ = 1/4*": [27, 27, 42, 72, 72, 79, 79, 83, 93, 140, 155, 155, 208, 218, 218], "ζ = 3/8*": [38, 38, 55, 70, 70, 71, 71, 83, 98, 149, 156, 156, 211, 219, 219], "ζ = 1/2": [44, 44, 61, 67, 67, 70, 70, 82, 100, 153, 157, 157, 212, 220, 220]}}, "density_of_states": {"bin_width_cm-1": 20, "percent_of_modes": [0, 4, 11, 23, 16, 4, 6, 13, 8, 4, 7, 5]}, "mean_frequency_cm-1": 115, "mean_frequency_by_element_cm-1": {"Ba": 79, "Pd": 101, "As": 148}, "debye_temperature_of_the_mean_frequency_K": 221, "widest_gap_cm-1": 0, "zero_point_energy_meV_per_atom": 21.5, "vibrational_free_energy_meV_per_atom": {"50 K": 20, "100 K": 13, "200 K": -14, "298 K": -54, "600 K": -219, "1000 K": -497}, "vibrational_entropy_J_per_K_mol_atoms": {"50 K": 7.5, "100 K": 18.6, "200 K": 33.6, "298 K": 43.1, "600 K": 60.3, "1000 K": 73.0}, "isochoric_heat_capacity_J_per_K_mol_atoms": {"50 K": 12.1, "100 K": 19.5, "200 K": 23.3, "298 K": 24.2, "600 K": 24.7, "1000 K": 24.9}, "isochoric_specific_heat_at_298_K_J_per_g_K": 0.242, "mean_on_site_force_constant_N_per_m": {"Ba": 54, "Pd": 85, "As": 107}, "rms_displacement_along_one_axis_at_298_K_Å": {"Ba": 0.107, "Pd": 0.122, "As": 0.101}, "rms_displacement_along_one_axis_at_0_K_Å": {"Ba": 0.041, "Pd": 0.046, "As": 0.043}, "rms_displacement_by_axis_at_298_K_Å": {"Ba": {"c": 0.119, "perpendicular to c": 0.1}, "Pd": {"c": 0.146, "perpendicular to c": 0.108}, "As": {"c": 0.102, "perpendicular to c": 0.101}}}, "measured": ["The measured heat capacity is 24.8 J/(K·mol of atoms), at 300 K, by calorimetry (Anand et al., arXiv:1304.7148, 2013).", "A measured heat capacity is at constant pressure, and so tends to lie above one at constant volume. It also includes any share of the spins and of the conduction electrons.", "Measured: Debye temperature 248 K (CeMg2Si2-type, primitive tetragonal, single crystal, calorimetric, low-temperature heat capacity).", "Measured: heat capacity 124 J/(mol K), or 24.8 J/(K·mol of atoms) (300 K, relaxation calorimetry).", "Measured: heat capacity 124 J/(mol K) (300 K, relaxation calorimetry)."], "ground_state": {"method": "r²SCAN", "program": "dft", "energy_above_hull_meV_per_atom": 0, "magnetic_order": "none"}, "notes_on_the_results": {"notes": ["The zone's boundary is listed only where a wave doubles the cell. The softest mode there has 76% of its kinetic energy on Pd and 24% on As. Pd moves furthest.", "The spectrum has no gap wider than 6 cm⁻¹."]}, "run_times": {"this_property": ["r²SCAN single point (5 atoms, 768 k-points): 15 s on 4 vCPUs (AMD EPYC).", "r²SCAN single point, 24 runs: from 14 s (5 atoms, 768 k-points) to 68 s (20 atoms, 192 k-points) on 16 vCPUs (AMD EPYC), summing to 13 min.", "phonopy, phonon spectrum and thermal properties from given force constants (5 atoms): 3 s on 4 vCPUs (AMD EPYC).", "phonopy, phonon density of states from given force constants (5 atoms): 2 s on 4 vCPUs (AMD EPYC).", "phonopy, phonon dispersion from given force constants (5 atoms): 2 s on 4 vCPUs (AMD EPYC).", "Together these used 3.5 vCPU-hours."]}}